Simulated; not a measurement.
{"formula": "Ni2CoS6", "space_group": "C2/m", "property": "optical response and colour of a metal", "method": {"name": "r²SCAN+rVV10", "program": "dft", "known_error": "In our tests on 21 metals, its reflectance near 633 nm missed the measured one by 4 percentage points in the median, but by 19 to 28 in copper, TiN and AuAl₂, and in an earlier test by 38 in VN."}, "notes": ["The spectrum is that of independent particles, without local fields or spin–orbit coupling. The free electrons' damping isn't calculated, but taken as 0.1 eV. The transitions between bands are smeared by 0.1 eV, and their lifetimes, which would smooth peaks and dips, are left out.", "A reflectance is a flat surface's at normal incidence, and the colour is that of its mirror reflection in daylight. They and ε are means over polarisations. The film is free-standing and has that mean ε, and the sunlight is AM1.5G. The sphere is far smaller than the wavelength, and a value for a range is a mean over photon energy.", "Local fields would change ε most for light polarised perpendicular to its layers.", "The lowest plasmon is taken as the first energy at which ε₁ rises through zero with an ε₂ under 2, or under 5 if that zero is sharp. The strongest peak of energy loss can lie far higher. Over 8 eV ε₁ often grazes zero, so the plasmon can be many eV wide, and another zero could have counted. Its energy hasn't been tested against measurement."], "structure": {"cell": {"a": 10.24, "b": 3.364, "c": 10.238, "beta": 123.24}, "sites": [["Ni", "4i", 0.3329, 0, 0.667], ["Co", "2a", 0, 0, 0], ["S", "4i", 0.1048, 0, 0.4342], ["S", "4i", 0.2272, 0, 0.2288], ["S", "4i", 0.4394, 0, 0.102]], "relaxed_in": "r²SCAN+rVV10", "starting_structure": "a calculated one from the Alexandria database"}, "values": {"unscreened_plasma_energy_of_free_electrons_eV": 2.53, "least_unscreened_plasma_energy_over_polarisations_eV": 1.61, "polarisation_of_plasmon_and_onset": "in the direction in which the crystal conducts best", "lowest_plasmon_eV": 22.01, "interband_onset_eV": null, "reflectance_percent": {"450 nm": 48, "550 nm": 47, "633 nm": 48, "650 nm": 49}, "permittivity_at_633_nm": {"ε1": 3.3, "ε2": 18}, "interband_ε2": {"0.5 eV": 13, "0.75 eV": 15, "1 eV": 19, "1.25 eV": 24, "1.5 eV": 19, "2 eV": 18, "3 eV": 12, "5 eV": 4.6}, "colour_CIELAB": {"L*": 74, "a*": 2, "b*": 0, "C*": 2}, "sunlight_absorbed_by_an_opaque_piece_percent": 51, "daylight_through_a_10_nm_film_percent": 29, "width_of_hyperbolic_range_eV": 0.0, "absorption_of_a_small_sphere_in_water_um2_per_um3": {"400 to 700 nm": 16, "700 to 1350 nm": 4.9}, "mean_interband_ε2_from_800_to_2500_nm": 19}, "ground_state": {"method": "r²SCAN+rVV10", "program": "dft", "energy_above_hull_meV_per_atom": 127, "magnetic_order": "none"}, "notes_on_the_results": {"notes": ["The free electrons' plasma energy is 2.53 eV (3.0 along b, 2.7 at 13° from c and 1.6 at 46° from a). The plasmon is given for light polarised in the direction in which the crystal conducts best. That polarisation's ε₁ first rises through zero at 0.60 eV, but with an ε₂ of 24 that is too damped to count as a plasmon. The lowest zero that is sharp, or has little loss, is the plasmon at 22.01 eV.", "Up to 8 eV, the mean ε₂ of the transitions between bands has a local peak of 25 at 1.2 eV. For light polarised in the direction in which the crystal conducts best, the ε₂ of the transitions between bands is already over 1 at 0.3 eV, the lowest energy that is looked at, so no onset is given. A clear window, in which it stays under 1 just above the plasmon, is looked for only where the plasmon lies under 5 eV.", "At 633 nm, by axis, ε is −0.03 + 22i at 17° from c, 4.9 + 17i along b and 4.9 + 16i at 50° from a. Depending on the polarisation, the reflectance runs from 42 to 56%, a contrast of 14 points.", "The absorption of a small sphere of it in water has no strong, clear peak between 0.5 and 5 eV, but rises to 81 μm² per μm³ by 5 eV. The sphere's plasmon needs ε₁ near −3.5 and a small ε₂.", "From 1.96 eV to 6.35 eV, ε₁ is negative for one polarisation and positive for another, and that is the widest of several such stretches. But to count as hyperbolic it has to be larger in size than ε₂ in both, and no such range is 0.05 eV wide. Within that stretch it comes nearest at 4.44 eV, where ε is −2.4 + 5.0i along b and 3.8 + 7.1i at 3° from a."]}, "run_times": {"this_property": ["r²SCAN+rVV10 single point with independent-particle optics (9 atoms, 525 k-points, 105 bands, k·p interpolation between the k-points): 24 s on 16 vCPUs (AMD EPYC)."]}}